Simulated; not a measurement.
{"formula": "DyNbO4", "space_group": "I4_1/a", "property": "point defect", "of": {"defect": "Nb vacancy"}, "method": {"name": "r²SCAN supercell at one k-point, searched from several starting structures in PBEsol, corrected for its size, and set against HSE06's band edges", "program": "VASP 6.6.1, with our DFT code for the band edges and the permittivity, and pydefect 0.10.1 for the correction"}, "notes": ["Charges from +3 to −5 were calculated, in a supercell of 60 atoms whose images lie 9.9 Å apart. There, at one mean-value k-point, away from Γ, VASP relaxed 58 defect structures with PBEsol, and then, with r²SCAN, the best at each charge that the defect held. A relaxation stops, often at its first step in the second functional, once it is predicted to gain under 4 meV more in the first or 8 meV in the second, and that gain is counted. One that runs out of steps may have up to 50 meV left. The size correction (after Kumagai and Oba) uses a static permittivity of 14 to 21 by axis.", "Each charge's spin was chosen at a k-point that splits degenerate levels, and in PBEsol unless another came close there, so a higher one may be the true one. Only the nearest neighbours are listed, so longer bonds may be left out.", "The remaining notes are on the crystal's structure and ground state.", "Dy is calculated as trivalent, with its 4f electrons held in the core, so their moment and levels are left out. Its PAW file is pslibrary's, regenerated with an added f projector that was set by agreement with VASP.", "The gap in r²SCAN is usually too narrow, but the 4f levels that are left out, above all Pr's and Tb's, can really lie inside a wide gap, and make the real one narrower still."], "caution": "Some of these results are doubtful; see the notes after them.", "structure": {"origin_choice": 2, "cell": {"a": 5.191, "c": 10.965}, "sites": [["Dy", "4a", 0, 0.25, 0.125], ["Nb", "4b", 0, 0.25, 0.625], ["O", "16f", 0.1778, 0.0003, 0.2852]], "relaxed_in": "r²SCAN", "starting_structure": "a calculated one from the Materials Project"}, "values": {"stable_charges": null, "transition_levels": null}, "ground_state": {"method": "r²SCAN", "program": "our DFT code", "energy_above_hull_meV_per_atom": 0, "magnetic_order_without_4f_moments": "none"}, "notes_on_the_results": {"notes": ["The band edges are HSE06's, by our DFT code, 5.5 eV apart. Aligned by the mean electrostatic potential, HSE06's valence-band top lies 0.70 eV below r²SCAN's, and its conduction-band bottom 0.45 eV above r²SCAN's, whose gap is 4.31 eV with the supercell's settings. The 4f electrons of Dy are held in the core, so any band edge, level or trapping that they would bring is left out. Unless it is said below, a deep level stays put while those edges move, so its depth changes by that edge's shift.", "The defect's levels aren't settled, since at a charge of 0 a run didn't finish or didn't settle.", "The study goes on without counting those runs of the defect, so none of the numbers below is settled. That leaves no calculated state at a charge of 0, though one there may be stable. It may lie far lower, so any formation energy below may be far too high, and any charge beyond those that were calculated is a guess. As the Fermi level rises through the gap, the defect's charge goes from +3 to +2, then +1, then −1, then −2, then −5. (+3/+2) lies 0.30 eV above the valence-band top and 5.16 eV below the conduction-band bottom. (+2/+1) lies 1.46 eV above the valence-band top and 3.99 eV below the conduction-band bottom. (+1/−1) isn't settled: at a charge of 0, a state that holds its hole may be missing. Whatever that state's energy, the charges +1 and −1 cross 1.95 eV above the valence-band top and 3.51 eV below the conduction-band bottom, so the acceptor level is at least that deep. The charge of +1 may not be stable at all, since the state at a charge of 0 may lie lower. (−1/−2) lies 2.27 eV above the valence-band top and 3.19 eV below the conduction-band bottom. (−2/−5) lies 2.53 eV above the valence-band top and 2.93 eV below the conduction-band bottom. It takes more than one electron at once (negative U), and there the charge −3 lies 0.29 eV higher and −4 lies 0.40 eV higher with its hole self-trapped (and its self-interaction taken out).", "At a charge of −5, its 4 nearest O (at first 1.87 Å away) move about 0.3 Å outwards. At a charge of −2, with one unpaired electron and 92% of the atoms' spin on two O, one O atom nearby moves 1.3 Å, and then has 1 O at 1.33 Å, while one other O atom moves 0.7 Å. At a charge of −1, with two unpaired electrons and 87% of the atoms' spin on two O, one O atom nearby moves 1.7 Å, into the empty site, and then has 1 O at 1.23 Å. At a charge of +1, with two unpaired electrons and 92% of the atoms' spin on four O, one O atom nearby moves 1.2 Å, and then has 1 O at 1.32 Å, while 3 other O atoms move 0.7 to 1.2 Å, and 4 atoms have between them formed 2 O–O bonds of 1.32 Å. At a charge of +2, with one unpaired electron and 94% of the atoms' spin on four O, one O atom nearby moves 2.4 Å, into the empty site, and then has 1 O at 1.30 Å, while one other O atom moves 1.8 Å towards the site, and 4 atoms have between them formed 2 O–O bonds of 1.30 Å.", "Formation energy, not settled: 3.53 eV with the Fermi level in mid-gap (1.65 eV at the valence-band top and −10.12 eV at the conduction-band bottom), under the conditions of growth that favour the defect most, with a chemical potential, counted from the element at 0 K, of −8.35 eV for Nb, in equilibrium with O₂ gas at 1000 K and 1 bar and solid Dy₁₁Nb₃O₂₄ (structure by analogy). Under the conditions that favour it least, it costs 8.35 eV more. Where the energy is below zero, the defect would form until it had moved the Fermi level.", "At a charge of −3 the defect can capture a hole from the valence-band top, which frees 2.82 eV. Its luminescence isn't settled, since its levels aren't, so these numbers are only for information. The atoms then move, by 3.3 amu^½ Å in mass-weighted distance, and give 1.29 eV to phonons, so the emission peaks at 1.53 eV. Of that relaxation, 0.32 eV is the correction for the cell's size, mostly for the ions' polarisation beyond it. The motion and its forces are only those within the cell. By the forces that set off that motion, the phonons' mean energy is 65 meV, and so the Huang–Rhys factor is 20. That makes the band 0.68 eV wide at half its height in the cold, and 0.74 eV at 300 K. The two states' parabolas cross 0.45 eV up, which is the classical barrier to capture without light. Any error in HSE06's gap passes into these energies. This capture is at the level (−2/−3), 2.82 eV above the valence-band top and 2.64 eV below the conduction-band bottom. That isn't among the levels above, since the state at a charge of −3 misses being stable by 0.29 eV where it comes nearest. In that state, one O atom nearby moves 1.4 Å, and then has 1 O at 1.47 Å.", "At a charge of −3 or above, the vacancy's holes can bond the anions around it in many ways. So further starting structures brought those anions together, or moved one towards the empty site. The most promising new structures, if any, were also relaxed in r²SCAN, and count where it finds them clearly lower. A still lower one isn't ruled out. At a charge of −5 the correction for the cell's size is 2.8 eV. It takes the charge as a point, and hasn't been tested here at so high a charge, so what rests on that state is less sure than usual.", "Another form of this crystal is 3 meV per atom lower, so this one may be unstable to a distortion that this supercell can't hold."], "on_the_method": {"known_error": "This sort of defect wasn't checked systematically, but donors' levels deeper than 0.1 eV were 0.4 eV from measured ones on average, and anion vacancies' 0.6 eV; formation energies were 0.5 eV off for Schottky and Frenkel pairs, nearly all in halides, and a like calculation of neutral oxygen vacancies was 0.8 eV off."}}, "run_times": {"this_property": ["Our DFT code, r²SCAN single point (12 atoms, 75 k-points): 5 s on 4 vCPUs (Intel Xeon).", "Our DFT code, HSE06 single point with band energies (12 atoms, 32 k-points, bands at 3 k-points): 28 s on 16 vCPUs (AMD EPYC).", "Our DFT code, r²SCAN single point with band energies (12 atoms, 128 k-points, bands at 4 k-points): 5 s on 4 vCPUs (Intel Xeon).", "Our DFT code, r²SCAN DFPT Γ-point phonons, permittivity and Born charges with their ground state (12 atoms, 75 k-points): 5.8 min on 4 vCPUs (Intel Xeon 6975P-C).", "pydefect, finite-size charge corrections, 75 runs: 1 to 4 s each on 4 vCPUs, summing to 3.2 min.", "Its runs, timed or not, include those on the perfect crystal, and any on an element, but not those behind its hull of competing phases."]}}